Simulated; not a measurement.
{"formula": "TeS", "space_group": "P2_12_12_1", "property": "dielectric response", "method": {"name": "r²SCAN perturbation theory for the field, and r²SCAN+rVV10 finite displacements for the vibrations, at 0 K", "program": "dft", "known_error": "In our tests against measurements, in r²SCAN, electronic permittivities of main-group and closed-shell compounds were typically 4% too high (65 crystals), and static ones under 20 were 4% off (85, mostly measured at room temperature)."}, "notes": ["In our tests on crystals that have gaps under 1.5 eV and no Pb or Bi, the electronic permittivity was up to 40% off.", "The indices and the reflectance, at normal incidence, hold well below the gap and above the vibrations, and the polarisability is by Clausius and Mossotti's relation. A single permittivity is a mean over directions, and the single index and the reflectance follow from the mean electronic permittivity. The principal indices are listed lowest first, and the birefringence is their spread.", "Tensors have x along a and y in the plane of a and b, and a Born tensor is that of the atom at its site's listed position, with a row for each direction of the field. An element's sites are numbered in the structure's order.", "The listed frequencies are harmonic, at Γ and transverse, with each degenerate set given once. Stability away from Γ wasn't calculated.", "The static permittivity is for a cell that keeps its shape, so it leaves out any part from a piezoelectric strain.", "The values leave out spin–orbit coupling.", "The remaining notes are on the crystal's structure and ground state.", "Without spin–orbit coupling, a narrow gap in r²SCAN+rVV10 of a compound of Sb, Te, Hg or Tl can be too wide as well as too narrow."], "caution": "Some of these results are doubtful; see the notes after them.", "values": {"static_permittivity": 13.1, "electronic_permittivity": 8.69, "ionic_permittivity": 4.45, "refractive_index": 2.95, "principal_refractive_indices": [2.612, 2.87, 3.316], "birefringence": 0.704, "reflectance_below_the_gap": 0.243, "electronic_polarisability_Å3_per_formula_unit": 11.1, "static_permittivity_tensor": [[22.6, 0, 0], [0, 7.4, 0], [0, 0, 9.45]], "electronic_permittivity_tensor": [[11.0, 0, 0], [0, 6.82, 0], [0, 0, 8.24]], "born_charges_e": [{"site": "Te1", "mean": 1.91, "tensor": [[4.19, -1.52, 1.11], [-0.6, -0.08, 0.06], [-0.4, 0.49, 1.63]]}, {"site": "Te2", "mean": 0.65, "tensor": [[-0.07, -1.36, 1.17], [-0.63, 1.26, -0.71], [0.25, -0.73, 0.76]]}, {"site": "S1", "mean": -1.68, "tensor": [[-3.33, -0.56, 0.39], [0, -0.9, 0.83], [-0.1, 0.25, -0.79]]}, {"site": "S2", "mean": -0.88, "tensor": [[-0.78, 0.44, -0.16], [-0.1, -0.27, 0.28], [-0.18, -0.09, -1.59]]}], "infrared_active_frequencies_cm-1": [36, 40, 42, 44, 47, 47, 60, 68, 70, 80, 83, 88, 110, 111, 113, 117, 123, 127, 163, 164, 171, 226, 231, 231, 290, 293, 294, 298, 326, 329, 339, 341, 344], "permittivity_that_each_adds": [0.02, 0.01, 0.75, 0.09, 0.01, 0.02, 1.01, 0.04, 0.2, 0.0, 0.07, 0.05, 0.01, 0.6, 0.03, 0.04, 0.0, 0.13, 0.04, 0.03, 0.0, 1.03, 0.01, 0.0, 0.01, 0.01, 0.02, 0.11, 0.0, 0.01, 0.03, 0.05, 0.02], "other_optical_frequencies_cm-1": [27, 34, 55, 66, 74, 101, 123, 158, 222, 290, 301, 341], "highest_polar_longitudinal_frequency_cm-1": 345}, "structure": {"cell": {"a": 6.625, "b": 7.472, "c": 10.434}, "sites": [["Te", "4a", 0.2208, 0.0375, 0.3925], ["Te", "4a", 0.2554, 0.3637, 0.6928], ["S", "4a", 0.0764, 0.5583, 0.552], ["S", "4a", 0.1279, 0.0796, 0.6133]], "relaxed_in": "r²SCAN+rVV10", "starting_structure": "a calculated one from the Alexandria database"}, "ground_state": {"method": "r²SCAN+rVV10", "program": "dft", "energy_above_hull_meV_per_atom": 95, "magnetic_order": "none"}, "notes_on_the_results": {"notes": ["The least direct gap is only 1.23 eV in r²SCAN+rVV10, whose gaps are usually too narrow, so the electronic permittivity and the figures that grow with it may be too large. In our tests r²SCAN's ε∞ was 7% above measurement in GaAs, but 29% in Cu₂O, whose band edge has d states.", "Of the 4.45 that the ions add to the mean permittivity, 1.03 comes from the vibration at 226 cm⁻¹ (kinetic energy 91% S), 1.01 from that at 60 cm⁻¹ (92% Te) and 0.75 from that at 42 cm⁻¹ (78% Te and 22% S). The polar vibrations' mean frequency, weighted by what each adds and taken over inverse squares, is 69 cm⁻¹.", "The lowest optical vibration's kinetic energy is 79% Te and 21% S, and the highest one's 85% S and 15% Te.", "The remaining notes are on the crystal's structure and ground state.", "Another structure of this formula, one built by analogy with a form of TeSe, in space group P1, lies 56 meV per atom below the crystal."]}, "run_times": {"this_property": ["r²SCAN+rVV10 finite-difference Γ-point phonons with their ground state (16 atoms, 48 k-points): 6.4 min on 16 vCPUs (Intel Xeon).", "r²SCAN DFPT permittivity and Born charges with their ground state (16 atoms, 48 k-points, further k-points of its own for the field's response): 51 s on 16 vCPUs (AMD EPYC).", "Together these used 1.9 vCPU-hours."]}}